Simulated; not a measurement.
{"formula": "LaZrSn", "space_group": "P4/nmm", "property": "optical response and colour of a metal", "method": {"name": "r²SCAN", "program": "dft", "known_error": "In our tests on 21 metals, its reflectance near 633 nm missed the measured one by 4 percentage points in the median, but by 19 to 28 in copper, TiN and AuAl₂, and in an earlier test by 38 in VN."}, "notes": ["The spectrum is that of independent particles, without local fields or spin–orbit coupling. The free electrons' damping isn't calculated, but taken as 0.1 eV. The transitions between bands are smeared by 0.1 eV, and their lifetimes, which would smooth peaks and dips, are left out.", "A reflectance is a flat surface's at normal incidence, and the colour is that of its mirror reflection in daylight. They and ε are means over polarisations. The film is free-standing and has that mean ε, and the sunlight is AM1.5G. The sphere is far smaller than the wavelength, and a value for a range is a mean over photon energy.", "These are the figures of the magnetic order that is given, and can change much with that order. The plasma energy and colour can be far off if the moments are false. r²SCAN misplaces the f levels of La, so the transitions from or to them are unreliable.", "The lowest plasmon is taken as the first energy at which ε₁ rises through zero with an ε₂ under 2, or under 5 if that zero is sharp. The strongest peak of energy loss can lie far higher. Over 8 eV ε₁ often grazes zero, so the plasmon can be many eV wide, and another zero could have counted. Its energy hasn't been tested against measurement.", "The remaining notes are on the crystal's structure and ground state.", "r²SCAN can give a metal moments that are too large, or that the real one lacks, and can choose the wrong order."], "values": {"unscreened_plasma_energy_of_free_electrons_eV": 2.56, "least_unscreened_plasma_energy_over_polarisations_eV": 1.39, "polarisation_of_plasmon_and_onset": "across c", "lowest_plasmon_eV": 13.38, "interband_onset_eV": null, "reflectance_percent": {"450 nm": 45, "550 nm": 50, "633 nm": 47, "650 nm": 47}, "permittivity_at_633_nm": {"ε1": 8.1, "ε2": 18}, "interband_ε2": {"0.5 eV": 17, "0.75 eV": 18, "1 eV": 17, "1.25 eV": 19, "1.5 eV": 16, "2 eV": 19, "3 eV": 13, "5 eV": 6.8}, "colour_CIELAB": {"L*": 75, "a*": -2, "b*": 4, "C*": 4}, "sunlight_absorbed_by_an_opaque_piece_percent": 52, "daylight_through_a_10_nm_film_percent": 25, "width_of_hyperbolic_range_eV": 0.0, "absorption_of_a_small_sphere_in_water_um2_per_um3": {"400 to 700 nm": 15, "700 to 1350 nm": 5.0}, "mean_interband_ε2_from_800_to_2500_nm": 18}, "structure": {"origin_choice": 2, "cell": {"a": 4.492, "c": 8.738}, "sites": [["La", "2c", 0.25, 0.25, 0.3508], ["Zr", "2a", 0.75, 0.25, 0], ["Sn", "2c", 0.25, 0.25, 0.7581]], "relaxed_in": "r²SCAN", "starting_structure": "a calculated one from the Alexandria database"}, "ground_state": {"method": "r²SCAN", "program": "dft", "energy_above_hull_meV_per_atom": 19, "magnetic_order": "ferromagnetic"}, "notes_on_the_results": {"notes": ["The free electrons' plasma energy is 2.56 eV (3.0 across c and 1.4 along c). The plasmon is given for light polarised across c, where the crystal conducts best. That polarisation's ε₁ first rises through zero at 0.61 eV, but with an ε₂ of 21 that is too damped to count as a plasmon. The lowest zero that is sharp, or has little loss, is the plasmon at 13.38 eV.", "Up to 8 eV, the mean ε₂ of the transitions between bands has local peaks of 19 at 2.1 eV and 9.1 at 5.8 eV. For light polarised across c, the ε₂ of the transitions between bands is already over 1 at 0.3 eV, the lowest energy that is looked at, so no onset is given. A clear window, in which it stays under 1 just above the plasmon, is looked for only where the plasmon lies under 5 eV.", "The absorption of a small sphere of it in water has no strong, clear peak between 0.5 and 5 eV, but rises to 48 μm² per μm³ by 5 eV. The sphere's plasmon needs ε₁ near −3.5 and a small ε₂.", "From 3.00 eV to 4.11 eV, ε₁ is negative for one polarisation and positive for another, and that is the widest of several such stretches. But to count as hyperbolic it has to be larger in size than ε₂ in both, and no such range is 0.05 eV wide. Within that stretch it comes nearest at 3.84 eV, where ε is −2.0 + 7.8i across c and 1.4 + 8.2i along c."]}, "run_times": {"this_property": ["r²SCAN single point with independent-particle optics (6 atoms, 512 k-points, 122 bands, k·p interpolation between the k-points, spin-polarised): 4.0 min on 4 vCPUs (Intel Xeon)."]}}